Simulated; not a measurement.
{"formula": "Ti2Co2Ga", "space_group": "Immm", "property": "orbital make-up of the electronic states", "method": {"name": "r²SCAN, with Löwdin's projections of the states", "program": "our DFT code", "known_error": "In our tests on 61 crystals, our DFT code and VASP agreed within 0.05 eV on a centre and 1 point on a share nine times in ten, but another choice of orbitals often changes a share by 10 to 60% of itself, and typically moves a centre by 0.1 eV, or by 0.3 for an early metal's d and 0.7 for a metal's p."}, "notes": ["Our DFT code projects the states on free atoms' orbitals, made orthogonal by Löwdin's method, and our own script averages over energy, so counts and shares are approximate.", "A shell's centre is the mean energy of the middle 80% of its filled states, over all its element's atoms, and its marks are the means around their 10% and 90% points. Its count includes its share of the bonds, so a formally empty shell has one too.", "Energies are from the Fermi level, and states are counted down to −12 eV, or −17 for Ti 3d, Ga 4s and Ga 4p. A shell may have gaps between its marks, so its centre is a mean and needn't be a level. Weight in a distant band can pull a mark far out, and the centre too.", "Densities of states are of both spins, and are converged to about 5%, except beside narrow peaks and in dips. Those at the Fermi level are averaged over about 0.1 eV, so beside a steep edge they take in its tail.", "The rest of the states lies in shells that aren't named, such as most elements' outer s, or in no orbital, as between the atoms. Most metals' empty p shells aren't projected on, so their neighbours' counts and shares take in part of that weight.", "The remaining notes are on the crystal's structure and ground state.", "r²SCAN puts the magnetic metals Cr, Fe and Co too low in energy beside many of their compounds, so one that has been made can seem unstable, most of all where that element is among its competing phases."], "structure": {"cell": {"a": 4.028, "b": 4.977, "c": 6.732}, "sites": [["Ti", "4i", 0, 0, 0.2964], ["Co", "4g", 0, 0.2692, 0], ["Ga", "2b", 0, 0.5, 0.5]], "relaxed_in": "r²SCAN", "starting_structure": "a calculated one from the Alexandria database"}, "values": {"filled_shells": {"Ti 3d": {"electrons_per_atom": 2.9, "centre_eV": -2.08, "lower_mark_eV": -4.3, "upper_mark_eV": -0.4}, "Co 3d": {"electrons_per_atom": 7.9, "centre_eV": -1.98, "lower_mark_eV": -3.3, "upper_mark_eV": -0.7}, "Ga 4s": {"electrons_per_atom": 1.2, "centre_eV": -7.49, "lower_mark_eV": -8.8, "upper_mark_eV": -3.3}, "Ga 4p": {"electrons_per_atom": 2.7, "centre_eV": -3.41, "lower_mark_eV": -5.3, "upper_mark_eV": -0.9}}, "states_at_the_fermi_level_per_eV_per_atom": 0.58, "mean_states_per_eV_per_atom_in_ranges_from_the_fermi_level": {"−1.5 to 0 eV": 0.99, "−0.3 to 0 eV": 0.8, "0 to 0.3 eV": 0.55, "0 to 1.5 eV": 0.97}, "shares_at_the_fermi_level_percent": {"Ti 3d": 47, "Co 3d": 35, "Ga 4p": 9, "Ga 4s": 1, "the rest": 8}, "states_at_the_fermi_level_per_eV_per_atom_of_its_element": {"Ti 3d": 0.68, "Co 3d": 0.51, "Ga 4s": 0.025, "Ga 4p": 0.27}}, "ground_state": {"method": "r²SCAN", "program": "our DFT code", "energy_above_hull_meV_per_atom": 147, "magnetic_order": "none"}, "notes_on_the_results": {"notes": ["Within 1.5 eV of the Fermi level the density of states, per eV and atom and averaged over about 0.1 eV, is highest (1.79) at the lower end of that range. Within 1.5 eV of the Fermi level it is lowest (0.49) at +0.10 eV."]}, "run_times": {"this_property": ["Our DFT code, r²SCAN single point with density of states (5 atoms, 11×11×11 k-mesh, 21×21×21 k-mesh for the density of states): 19 s on 16 vCPUs (AMD EPYC)."]}}